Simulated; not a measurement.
{"reaction": "[Pd(H₂O)₄]²⁺ + C₆H₅N₃ ⇌ [Pd(C₆H₅N₃)(H₂O)₃]²⁺ + H₂O", "what": "Binding of C₆H₅N₃, to give Pd(II) with 1 × benzotriazole, at a net charge of +2", "ligand": {"name": "benzotriazole", "as_a_neutral_molecule": "C₆H₅N₃", "SMILES_without_its_movable_protons,_and_with_its_donors_numbered": "c12ccccc1[n-:1][n:2][n:3]2"}, "about": "An equilibrium in water at 25 °C and infinite dilution, of the sort that decides what wet etches, cleans and polishes dissolve and keep in solution. A complex here has one central atom, and is given in its lowest form found, with whatever number of bound waters that has. Ions and ligands are crossed to fill series, so many of these species would really precipitate, polymerise or react further, or form too slowly to be seen, and none of that is considered.", "series": ["Binding of C₆H₅N₃, to give M(II) with 1 × benzotriazole, at a net charge of +2", "Binding of L, with a charge of 0, to give Pd(II) with 1 × L, at a net charge of +2", "Binding of C₆H₅N₃, to give Pd(II) with n × benzotriazole, at a net charge of +2"], "method": {"solvent": "There are two models of the water, both inside a continuum. The fuller one gives each solute 12 explicit outer waters, beyond any that are bound to its centre. The other has no outer waters. The continuum has no hydrogen bonds, and hydrates small or highly charged ions too weakly, so without outer waters a reaction that neutralises charge is often too favourable by many powers of ten.", "structures": "The learned potential OrbMol-v2, with a cheap continuum and corrections from DFT, searched the number of bound waters, the donors, the protons' places, the shape and the conformation. The lowest forms were then relaxed in B3LYP-D4 by PySCF, in C-PCM water with SMD's radii, with def2-SVP on H to F, def2-TZVP on heavier atoms (less the main groups' f functions), and diffuse functions on N, chalcogens and halogens. They were ranked by their free energy in ωB97M-V, the main method, less 8 kJ/mol for each bound water, which is our estimate of its gain from outer waters. The lowest was given outer waters, as were any close second and any likely form with one or two more bound waters, which may last only among outer ones. The lowest of those was then taken, by that method and the potential's vibrations, or by DFT's own where those were in doubt. It's used in every method. The model with no outer waters uses the form from which that cluster was begun, which needn't be its own lowest. Except under its clusters, a species is described below as it is with no outer waters.", "outer_waters": "The learned potential searched about 250 arrangements of the outer waters on that form, and B3LYP-D4 relaxed the whole of the likeliest cluster in which the solute keeps its protons and ligands. Its vibrations are from one-sided differences of DFT's forces, less the potential's estimate of their anharmonic error. A solute X has the chemical potential of X(H₂O)₁₂, less that of (H₂O)₁₂ at a twelfth of the liquid's concentration. One minimum so stands for the liquid's many arrangements. Bound waters may come off as it relaxes, which leaves more than 12 outer ones, and those further ones are subtracted at water's own chemical potential. The solute's conformation isn't searched again among the waters, so it may keep an inner hydrogen bond that they would really open. A free ligand, or an ion with only water's ligands, usually has the mean of two or three independent searches. Any CCSD(T) value with outer waters is ωB97M-V's, plus what CCSD(T) changes in the reaction without them, in which each proton is for this counted as H₃O⁺ less H₂O. There is none if a species has another form among the waters.", "free_energies": "All methods share the terms for nuclear motion: a rigid rotor with B3LYP-D4's unscaled harmonic vibrations, from differences of its forces, with Grimme's free-rotor entropy for modes under about 100 cm⁻¹. Small imaginary wavenumbers, which waters' nearly free turns often give, count as real. The terms include the spin's multiplicity and the symmetry number, which for a complex and its clusters is that of its donors on the nearest ideal polyhedron, halved if it's chiral and its ligand isn't. A linear complex has the whole molecule's, if that is larger. Other forms, conformers and orbital degeneracy aren't counted. Solutes are at 1 mol/L, and water is the pure liquid.", "energies": "Final energies are single points by PySCF, in the def2-TZVPD basis with density fitting, in SMD's continuum of water at 25 °C, with SMD18's radii for Br and I and at least 2 Å for each metal. Elements past Kr have def2's scalar-relativistic core potentials, and there is no other relativity, no spin–orbit coupling and no counterpoise correction. The second continuum is C-PCM, with 1.2 times the van der Waals radii (1.32 Å for H, and at least 2.4 Å for metals) and no surface tensions. The values in a vacuum are on the same structures. There most ions with two or more negative charges don't bind their last electrons, which only the basis holds in. CCSD(T) is a composite estimate of its basis limit in a vacuum, with ωB97M-V's solvation energy added: Hartree–Fock in quadruple zeta, MP2's correlation extrapolated from triple and quadruple zeta (both by PySCF), and Psi4's DLPNO-CCSD(T) less its local MP2 in triple zeta, with its normal cut-offs, but for a tight one on pairs and looser ones on triples. The bases are jun-cc-pV(n+d)Z for H, B to F and Al to Cl, cc-pwCVnZ for the d block, and aug-cc-pwCVnZ less its highest diffuse shell for the heavier p block, with core potentials from Cu on. The d block's outer cores and the heavier p block's d shells are correlated, and other cores are frozen. On 14 small reactions of ours, the local approximation was 0.014 eV (0.6% of their mean size) from canonical CCSD(T) on average, and at most 0.04 eV (3%), and bound every complex a little too weakly.", "water": "With outer waters, a water molecule's chemical potential is the step from (H₂O)₁₂ to (H₂O)₁₃, by the means of about 16 searches of each. Without them, it's that of one molecule in the continuum, at 55.34 mol/L.", "properties": "Charges, spins and Wiberg's bond orders are of ωB97M-V's orbitals in SMD, in intrinsic atomic orbitals that are built on the free atoms' Hartree–Fock orbitals. The frontier levels are that calculation's too, where the lowest empty one is often a diffuse state, and the dipole is about the centre of mass.", "tests": "Of 464 species that were searched again with twice the starts, 13 came out over 14 kJ/mol lower with outer waters, which is 2.5 powers of ten in a constant, and 13 as much higher. The largest fall was 25 kJ/mol. Of 925 searches of outer waters on ions that had several, 1 ended over 25 kJ/mol above their middle one, or the lower of two. Such a stray is left out, but wouldn't be noticed in a complex with a ligand, which nearly always has only one. In 189 reactions with no outer waters, ωB97M-V/def2-QZVPPD was 2.9 kJ/mol from the main method on average (4.2% of their free energies' mean size). In 189 reactions with no outer waters, ωB97M-V by Psi4 was 0.9 kJ/mol from the main method on average (1.3% of their free energies' mean size).", "runs": "The runs below include those on rival forms, whose warnings needn't apply to the forms that are used."}, "doubts": ["Some of these results are doubtful; see the notes after them."], "results": [{"model": "with 12 outer waters", "equation": "[Pd(H₂O)₄]²⁺ + C₆H₅N₃ ⇌ [Pd(C₆H₅N₃)(H₂O)₃]²⁺ + H₂O", "known_error": "Against 553 binding constants that were measured, or follow from measured constants, ωB97M-V's values with 12 outer waters were 2.5 powers of ten off on average (50% of their mean size), with a mean error of +1.8. The other methods' average misses were: PBE0-D3(BJ) 3.3, r²SCAN-D4 2.9, CCSD(T) 2.5 (on 131). Between like-charged cases that differ only in the ion or the ligand, the 2741 changes were off by 67% of their measured mean size, and 92% of the 1754 of a power of ten or more had the right sign. Within one oxidation state, the 2708 changes were off by 67% of their measured mean size, and 92% of the 1736 of a power of ten or more had the right sign. The check of ωB97M-V, whose marks were 2 powers of ten, 50% and 85%, was missed. For the 270 with a ligand that we class, like this one, as binding by one donor, the mean error was +0.3, with a standard deviation of 1.9. For the 78 with this case's charges, the mean error was +2.4, with a standard deviation of 1.8. For the 11 with this ion, the mean error was +0.3, with a standard deviation of 1.9. Too few have this ligand to give an error for those.", "scatter": "Independent searches of one solute's outer waters scatter by about 6 kJ/mol, which here is a standard deviation of about 1.3 in the value.", "log₁₀ K of binding": {"ωB97M-V": 7.8, "PBE0-D3(BJ)": 8.1, "r²SCAN-D4": 9.1, "CCSD(T)": 9.1}, "agreement": "The 4 methods agree in sign, and span 1.3, or 17% of ωB97M-V's value. They share the structures and the model of the water, whose errors aren't in that spread."}, {"model": "with no outer waters", "equation": "[Pd(H₂O)₄]²⁺ + C₆H₅N₃ ⇌ [Pd(C₆H₅N₃)(H₂O)₃]²⁺ + H₂O", "known_error": "Against 553 binding constants that were measured, or follow from measured constants, ωB97M-V's values with no outer waters were 9.3 powers of ten off on average (185% of their mean size), with a mean error of +9.3. The other methods' average misses were: PBE0-D3(BJ) 10.0, r²SCAN-D4 10.1, LC-ωPBE-D3(BJ) 10.4, CCSD(T) 9.1 (on 188). Between like-charged cases that differ only in the ion or the ligand, the 2741 changes were off by 121% of their measured mean size, and 93% of the 1754 of a power of ten or more had the right sign. Within one oxidation state, the 2708 changes were off by 120% of their measured mean size, and 93% of the 1736 of a power of ten or more had the right sign. The check of ωB97M-V, whose marks were 2 powers of ten, 50% and 85%, was missed. For the 270 with a ligand that we class, like this one, as binding by one donor, the mean error was +6.9, with a standard deviation of 5.1. For the 78 with this case's charges, the mean error was +4.3, with a standard deviation of 3.5. For the 11 with this ion, the mean error was +6.0, with a standard deviation of 3.2. Too few have this ligand to give an error for those.", "log₁₀ K of binding": {"ωB97M-V": 8.2, "PBE0-D3(BJ)": 9.9, "r²SCAN-D4": 9.7, "LC-ωPBE-D3(BJ)": 10.1, "CCSD(T)": 9.5}, "agreement": "The 5 methods agree in sign, and span 1.9, or 23% of ωB97M-V's value. They share the structures and the model of the water, whose errors aren't in that spread.", "in_another_continuum": {"ωB97M-V in C-PCM": 9.9}}], "free_energy's_parts_kJ_per_mol": {"ωB97M-V energy in a vacuum": -214.6, "ωB97M-V SMD solvation": 150.7, "B3LYP-D4 nuclear motion, with spin and symmetry": 16.9, "total with no outer waters": -46.9, "ωB97M-V change to the model with outer waters": 2.2, "total with 12 outer waters": -44.7}, "species": [{"species": "[Pd(H₂O)₄]²⁺", "spin": "singlet", "spins_tried": ["singlet"], "coordination_number": 4, "shape": "square planar", "bonds_to_the_centre": [{"donor": "H₂O", "B3LYP-D4_lengths_Å": [2.037, 2.037, 2.039, 2.039], "ωB97M-V_bond_orders": [0.34, 0.34, 0.33, 0.33]}], "ωB97M-V_charges_e": {"Pd": 1.11, "H₂O, on average": 0.22}, "most_positive_proton": {"on": "O", "ωB97M-V_charge_e": 0.457, "B3LYP-D4_bond_length_Å": 0.976}, "ωB97M-V_levels_eV": {"highest filled": -11.048, "lowest empty": -1.159}, "ωB97M-V_dipole_D": 3.67, "ωB97M-V_SMD_solvation_energy_kJ_per_mol": -980.7, "CCSD_T1_diagnostic": 0.0158, "B3LYP-D4_zero_point_energy_kJ_per_mol": 270.7, "B3LYP-D4_symmetric_stretch_of_the_bonds_to_the_centre_cm⁻¹": 446, "symmetry_number": 8, "searched": {"relaxations by the learned potential": 264, "constitutions ranked by DFT": 4, "forms that DFT began to relax": 5}, "its_clusters_with_outer_waters": [{"hydrogen_bonds_given_to_the_outer_waters": 8, "hydrogen_bonds_taken_from_them": 2, "ωB97M-V_charge_on_them_e": 0.71, "B3LYP-D4_bonds_to_the_centre_Å": {"H₂O": [2.032, 2.036, 2.036, 2.044]}, "ωB97M-V_chemical_potential_less_that_with_no_outer_waters_kJ_per_mol": -66.3}, {"hydrogen_bonds_given_to_the_outer_waters": 8, "hydrogen_bonds_taken_from_them": 2, "ωB97M-V_charge_on_them_e": 0.65, "B3LYP-D4_bonds_to_the_centre_Å": {"H₂O": [2.03, 2.038, 2.04, 2.048]}, "ωB97M-V_chemical_potential_less_that_with_no_outer_waters_kJ_per_mol": -47.0}, {"hydrogen_bonds_given_to_the_outer_waters": 8, "hydrogen_bonds_taken_from_them": 2, "ωB97M-V_charge_on_them_e": 0.74, "B3LYP-D4_bonds_to_the_centre_Å": {"H₂O": [2.034, 2.034, 2.035, 2.043]}, "ωB97M-V_chemical_potential_less_that_with_no_outer_waters_kJ_per_mol": -60.4}]}, {"species": "C₆H₅N₃", "spin": "singlet", "the_ligands'_movable_protons_are_on": {"ring N (like atom 1)": 1}, "most_positive_proton": {"on": "N", "ωB97M-V_charge_e": 0.377, "B3LYP-D4_bond_length_Å": 1.019}, "ωB97M-V_most_negative_donor's_charge_e": -0.27, "ωB97M-V_levels_eV": {"highest filled": -8.981, "lowest empty": 0.652}, "ωB97M-V_dipole_D": 5.94, "ωB97M-V_SMD_solvation_energy_kJ_per_mol": -43.2, "CCSD_T1_diagnostic": 0.0121, "B3LYP-D4_zero_point_energy_kJ_per_mol": 279.1, "symmetry_number": 1, "searched": {"relaxations by the learned potential": 176, "constitutions ranked by DFT": 2, "forms that DFT began to relax": 2}, "its_clusters_with_outer_waters": [{"hydrogen_bonds_given_to_the_outer_waters": 1, "hydrogen_bonds_taken_from_them": 2, "ωB97M-V_charge_on_them_e": -0.08, "ωB97M-V_chemical_potential_less_that_with_no_outer_waters_kJ_per_mol": 19.0}, {"hydrogen_bonds_given_to_the_outer_waters": 1, "hydrogen_bonds_taken_from_them": 2, "ωB97M-V_charge_on_them_e": -0.08, "ωB97M-V_chemical_potential_less_that_with_no_outer_waters_kJ_per_mol": 19.6}, {"hydrogen_bonds_given_to_the_outer_waters": 1, "hydrogen_bonds_taken_from_them": 2, "ωB97M-V_charge_on_them_e": -0.07, "ωB97M-V_chemical_potential_less_that_with_no_outer_waters_kJ_per_mol": 11.4}]}, {"species": "[Pd(C₆H₅N₃)(H₂O)₃]²⁺", "spin": "singlet", "spins_tried": ["singlet"], "coordination_number": 4, "shape": "square planar", "opposite_each_other": ["H₂O and H₂O", "H₂O and ring N (like atom 1) of C₆H₅N₃"], "bonds_to_the_centre": [{"donor": "ring N (like atom 1) of C₆H₅N₃", "B3LYP-D4_lengths_Å": [1.978], "ωB97M-V_bond_orders": [0.47]}, {"donor": "H₂O", "B3LYP-D4_lengths_Å": [2.051, 2.052, 2.07], "ωB97M-V_bond_orders": [0.32, 0.32, 0.27]}], "ωB97M-V_charges_e": {"Pd": 1.04, "C₆H₅N₃": 0.33, "H₂O, on average": 0.21}, "the_ligands'_movable_protons_are_on": {"ring N (like atom 1)": 1}, "most_positive_proton": {"on": "O", "ωB97M-V_charge_e": 0.454, "B3LYP-D4_bond_length_Å": 0.975}, "ωB97M-V_levels_eV": {"highest filled": -9.482, "lowest empty": -0.885}, "ωB97M-V_dipole_D": 8.09, "ωB97M-V_SMD_solvation_energy_kJ_per_mol": -842.4, "CCSD_T1_diagnostic": 0.0149, "B3LYP-D4_zero_point_energy_kJ_per_mol": 489.1, "symmetry_number": 2, "searched": {"relaxations by the learned potential": 440, "constitutions ranked by DFT": 23, "forms that DFT began to relax": 10}, "B3LYP-D4_harmonic_wavenumbers_cm⁻¹": "77i 37 61 82 116 137 150 173 185 192 218 227 267 331 408 427 442 453 467 552 578 614 628 648 656 664 702 768 771 789 795 801 849 883 918 990 1015 1034 1069 1132 1147 1200 1267 1309 1332 1374 1426 1432 1484 1544 1589 1606 1628 1650 1677 3198 3208 3218 3225 3561 3692 3696 3702 3764 3764 3771", "B3LYP-D4_atoms_Å": "Pd 0.000 0.000 0.000; C -2.119 1.418 3.292; C -2.208 1.797 4.641; C -1.041 1.672 5.380; C 0.170 1.190 4.811; C 0.257 0.814 3.480; C -0.921 0.940 2.725; N -1.216 0.673 1.407; N -2.460 0.945 1.143; N -3.011 1.387 2.255; H -3.139 2.164 5.073; H -1.048 1.951 6.436; H 1.055 1.114 5.447; H 1.180 0.442 3.033; O -1.134 -1.703 -0.145; O 1.051 1.760 0.075; O 1.252 -0.762 -1.462; H 1.392 1.982 0.961; H -0.663 -2.420 -0.611; H 1.114 -0.345 -2.333; H -3.997 1.655 2.252; H 1.830 1.750 -0.512; H 2.198 -0.645 -1.259; H -1.402 -2.075 0.715", "its_clusters_with_outer_waters": [{"hydrogen_bonds_given_to_the_outer_waters": 7, "hydrogen_bonds_taken_from_them": 1, "ωB97M-V_charge_on_them_e": 0.58, "B3LYP-D4_bonds_to_the_centre_Å": {"ring N (like atom 1) of C₆H₅N₃": [1.985], "H₂O": [2.036, 2.039, 2.075]}, "ωB97M-V_chemical_potential_less_that_with_no_outer_waters_kJ_per_mol": -48.0}], "the_first_cluster's_B3LYP-D4_atoms_Å": "Pd 0.000 0.000 0.000; C -2.581 1.726 2.817; C -2.965 2.130 4.107; C -2.080 1.819 5.127; C -0.857 1.130 4.889; C -0.478 0.728 3.620; C -1.369 1.040 2.579; N -1.332 0.810 1.229; N -2.393 1.298 0.657; N -3.151 1.847 1.582; H -3.902 2.658 4.286; H -2.325 2.110 6.151; H -0.203 0.916 5.737; H 0.457 0.200 3.424; O -1.164 -1.669 -0.062; O 1.158 1.663 0.219; O 1.214 -0.746 -1.508; H 0.609 2.492 0.419; H -2.032 -1.494 -0.534; H 0.581 -0.900 -2.267; H -4.073 2.224 1.267; H 1.658 1.834 -0.623; H 1.781 -0.002 -1.834; H -0.752 -2.451 -0.543; O -0.303 3.750 0.782; H -0.802 4.048 -0.026; H 0.232 4.513 1.049; O -1.558 4.507 -1.496; H -1.002 4.023 -2.142; H -2.462 4.149 -1.646; O -2.322 1.196 -2.285; H -2.239 1.284 -1.312; H -3.001 1.880 -2.492; O 2.199 1.671 -2.226; H 1.432 2.086 -2.700; H 3.010 2.064 -2.582; O -0.652 -0.824 -3.459; H -0.302 -0.529 -4.314; H -1.239 -0.099 -3.153; O -5.800 -0.261 -0.420; H -6.021 -0.757 0.382; H -4.983 -0.690 -0.770; O -3.415 -1.248 -1.451; H -3.144 -0.422 -1.909; H -3.277 -1.959 -2.114; O -4.043 3.328 -2.089; H -4.642 3.771 -2.709; H -4.603 3.042 -1.325; O -2.224 -3.055 -3.231; H -1.672 -2.286 -3.509; H -2.497 -3.504 -4.045; O -5.388 2.371 0.110; H -6.221 2.790 0.376; H -5.604 1.418 -0.079; O -0.344 -3.810 -1.363; H 0.536 -3.738 -1.764; H -0.978 -3.715 -2.113; O -0.122 2.715 -3.172; H -0.852 2.099 -2.928; H -0.220 2.864 -4.125"}], "notes_on_the_results": {"doubts": ["[Pd(H₂O)₄]²⁺: In a cluster with outer waters: It has an imaginary wavenumber of 133i cm⁻¹, which was counted as real, so it may not be a minimum."]}, "run_times": ["a search by a learned potential (OrbMol-v2, with a cheap continuum), with single points by B3LYP-D4 in C-PCM water in PySCF, 3 runs (3 to 14 atoms): 18 to 173 s each on 8 vCPUs (AMD EPYC).", "relaxation of the likeliest forms by B3LYP-D4 in C-PCM water, in PySCF, 3 runs (3 to 14 atoms): 17 to 424 s each on 4 vCPUs (AMD EPYC).", "a search by a learned potential (OrbMol-v2, with a cheap continuum), with single points and forces by B3LYP-D4 in C-PCM water in PySCF (13 atoms): 104 s on 8 vCPUs (AMD EPYC).", "vibrations by B3LYP-D4 in C-PCM water, in PySCF, 3 runs (3 to 14 atoms): 5 to 401 s each on 4 vCPUs (AMD EPYC).", "def2-TZVPD single points in PySCF, in four functionals in SMD water, and in ωB97M-V also in C-PCM and a vacuum, 9 runs (3 to 24 atoms): 11 to 1,487 s each on 4 vCPUs (AMD EPYC).", "a search of outer waters by a learned potential (OrbMol-v2, with a cheap continuum), 7 runs (49 to 60 atoms): 503 to 1,359 s each on 32 vCPUs (AMD EPYC, Intel Xeon).", "relaxation with outer waters by B3LYP-D4 in C-PCM water, in PySCF, 7 runs (49 to 60 atoms): 621 to 1,953 s each on 16 vCPUs (AMD EPYC, Intel Xeon).", "vibrations with outer waters by B3LYP-D4 in C-PCM water, in PySCF, 15 runs (49 to 60 atoms): 1,050 to 2,591 s each on 32 vCPUs (AMD EPYC, Intel Xeon).", "def2-TZVPD single points in PySCF, in three functionals in SMD water, 6 runs (49 to 50 atoms): 852 to 1,136 s each on 16 vCPUs (AMD EPYC, Intel Xeon).", "a search by a learned potential (OrbMol-v2, with a cheap continuum), with single points and forces by B3LYP-D4 in C-PCM water in PySCF, 2 runs (27 atoms): 461 to 598 s each on 16 vCPUs (AMD EPYC).", "relaxation of the likeliest forms by B3LYP-D4 in C-PCM water, in PySCF, 2 runs (24 atoms): 286 to 1,919 s each on 8 vCPUs (AMD EPYC).", "vibrations by B3LYP-D4 in C-PCM water, in PySCF (24 atoms): 767 s on 16 vCPUs (Intel Xeon).", "def2-TZVPD single points in PySCF, in three functionals in SMD water (60 atoms): 1,430 s on 32 vCPUs (AMD EPYC)."]}